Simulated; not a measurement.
{"formula": "TlInTe2", "space_group": "I4/mcm", "property": "sound speeds, the Debye temperature, and rough estimates of the thermal conductivity", "method": {"name": "Christoffel's equation for sound, starting from the crystal as relaxed in vdW-DF2", "program": "VASP 6.6.1", "run_in": "vdW-DF2", "by_quantity": ["Debye temperature, longitudinal speed of sound, transverse speed of sound: vdW-DF2, from the elastic constants"], "in_general": "The elastic constants, from strained cells in the ground state's own method, give the speeds and the Debye temperature. Cahill's model gives the conductivity of a glass, and Slack's formula a rough one for the crystal, with no scattering calculated and the anharmonicity guessed from Poisson's ratio. In our test on 51 measured crystals, with r²SCAN's elastic constants, Slack's was typically off by a factor of 2.6, either way. The ground state's own program gives the stresses. Our own scripts fit the elastic constants to them, and apply the published formulas."}, "notes": ["Its strongest bonds join up in one direction at most, so the forces between its chains, molecules, ions or lone atoms set most of its speeds. Vibrations, which are left out, would soften those forces."], "values": {"longitudinal_sound_speed_of_a_polycrystal_in_km/s": 2.22, "shear_sound_speed_of_a_polycrystal_in_km/s": 1.2, "Debye_mean_of_the_sound_speeds_in_km/s": 1.32, "highest_sound_speed_in_any_direction_in_km/s": 2.68, "lowest_sound_speed_in_any_direction_in_km/s": 0.97, "acoustic_impedance_of_a_polycrystal_in_MRayl": 13.6, "Debye_temperature_from_the_elastic_constants_in_K": 116, "least_lattice_thermal_conductivity_at_300_K_by_Cahill's_model_in_W/(m_K)": 0.22, "lattice_thermal_conductivity_at_300_K_by_Slack's_formula_in_W/(m_K)": 0.7}, "structure": {"cell": {"a": 9.046, "c": 7.609}, "sites": [["Tl", "4a", 0, 0, 0.25], ["In", "4b", 0, 0.5, 0.25], ["Te", "8h", 0.1757, 0.6757, 0]], "relaxed_in": "vdW-DF2", "starting_structure": "a measured one from the Crystallography Open Database"}, "notes_on_the_results": {"notes": ["Sound, from the elastic constants by VASP's vdW-DF2: in a polycrystal 2.22 km/s lengthwise and 1.20 in shear, from a bulk modulus of 18.4 GPa, a shear modulus of 8.8 GPa and a density of 6.13 g/cm³. Its acoustic impedance is 13.6 MRayl.", "The three waves' speeds in km/s are 2.06, 1.22 and 1.17 along a; 2.68, 1.17 and 1.17 along c. Over all directions they range from 0.97 to 2.68.", "Debye temperature: 116 K, from a mean speed of 1.32 km/s, which is over the single crystal's directions and weights the slowest waves most.", "Cahill's model gives 0.22 W/(m K) at 300 K for the conductivity that its lattice would have as a glass, which is roughly the least that it could have.", "Slack's formula gives 0.65 W/(m K) at 300 K, for 8 atoms in the primitive cell and a Grüneisen parameter of 1.74, which is only guessed from Poisson's ratio, 0.29. No scattering of phonons was calculated."]}, "run_times": {"this_calculation": ["The learned potential PET-OMat, finite-difference Hessian to precondition DFT's relaxation, 5 runs (8 atoms): 9 to 10 s each on 4 vCPUs (AMD EPYC), summing to 49 s.", "VASP, vdW-DF2 relaxation in a fixed cell for the elastic constants, 5 runs (8 atoms, 192 k-points): from 2.4 min (2 steps) to 20 min (4 steps) on 16 vCPUs, summing to 46 min.", "Together these used 12 vCPU-hours."]}}